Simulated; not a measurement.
{"molecule": "Cr(CO)5(OH2)", "what": "How aquapentacarbonylchromium ionises, takes up an electron and breaks into ions, in the gas", "formula": "C5H2CrO6", "ligands": {"CO": "carbonyl", "OH2": "aqua"}, "about": "Each species is calculated as one molecule in vacuum, in its lowest form found. Molecules are chosen to fill series, and some have never been made.", "series": ["The ions of M(CO)5(OH2), in the gas", "The ions of Cr(CO)5L (L neutral), in the gas", "Ions by the loss of CO from M(CO)5(OH2), in the gas", "Ions by the loss of CO from Cr(CO)5L (L neutral), in the gas", "Ions by the loss of OH2 from M(CO)5(OH2), in the gas", "Ions by the loss of L from Cr(CO)5L (L neutral), in the gas"], "method": {"program": "PySCF 2.15.1, with density fitting. Our own code converges most of its orbitals, by direct minimisation, moves the atoms, and does some of its sums in a faster order.", "structures": "Relaxed in ωB97X-D3(BJ) and def2-TZVP (def2-SVP on C and H past 12 atoms), with core potentials beyond Kr, and with diffuse s and p functions for an anion. Differences of its forces gave the harmonic vibrations. Hirshfeld's charges and spins rest on spherical, spin-restricted Hartree–Fock atoms in their ground configurations, with fractional fillings.", "search": "A neutral's shapes, conformers and spins were searched with the learned potential OrbMol-v2, and then with DFT. Each ion was relaxed in its likely spins, first in def2-SVP, from the neutral's structure, from forms that the potential proposed and, with up to 8 atoms, from stretched and bent ones. It's the lowest form that any start reached, even if its bonds changed. Other isomers weren't searched for, and may lie lower.", "energies": "Differences of single points on those structures, with all electrons and scalar relativity (X2C), in x2c-TZVPPall with diffuse s, p and d functions (on H, x2c-TZVPall with a diffuse s). Each electronic state is the lowest found in ωB97X-D3(BJ), and the other methods start from it. Open shells are unrestricted, and so is a singlet where that was found to lower it. The main method is ωB97M-V, whose VV10 term is added after convergence, and B2GP-PLYP is a double hybrid. Each species has the spin that is lowest in ωB97M-V, unless all three other functionals put another lower. PBE0, and r²SCAN more so, tend to spread a hole or an extra electron too widely, which makes such ions too stable. An anion counts only if it holds its electron, in ωB97M-V and at its own structure, since the energy of one that doesn't depends on the basis.", "shared_terms": "Every method's value includes the same spin–orbit shift, from two-component X2C with Boettger's screening, in a split-valence basis, with 30% exact and 70% non-collinear Slater exchange, whose spin part is scaled where a transition metal's spin would otherwise change. In tests that scaling itself lowered a state by up to 0.14 eV (2% of an ionisation energy), and which states had it isn't recorded. The shift can also miss much of a degenerate level's lowering, which matters most in small radicals of heavy metals. Adiabatic values and thresholds are for 0 K, with the same unscaled zero-point energies. Vertical ones have none. An affinity is positive where the anion lies below the neutral.", "neutrals_whose_search_was_refined_in_PBE0-D3(BJ)_in_dft": ["Cr(CO)5(OH2)", "Cr(CO)4(OH2)", "CO", "Cr(CO)5", "H2O"]}, "checks_against_measurements": ["On 24 measured vertical ionisation energies of transition metals' compounds (d⁰ and d¹⁰ halides and oxides, metallocenes and two carbonyls), ωB97M-V is off by a mean of 0.22 eV (2.3%), which passes the limit of 5% that was set beforehand, as do its trends. It had no case like this one, so this counts as unchecked.", "On 23 measured adiabatic ionisation energies of transition metals' compounds (small oxides, carbonyls, Cp compounds and three monofluorides), ωB97M-V is off by a mean of 0.22 eV (2.9%), which passes the limit of 5% that was set beforehand, as do its trends. It had no case like this one, so this counts as unchecked.", "On 36 measured adiabatic electron affinities of transition metals' compounds (mostly oxides and carbonyls, with only two halides), ωB97M-V is off by a mean of 0.20 eV (9.8%), which passes the limit of 12% that was set beforehand, as do its trends. It had no case like this one, so this counts as unchecked.", "On 14 measured vertical detachment energies (two thirds of them of metal halides' closed-shell anions), ωB97M-V is off by a mean of 0.13 eV (2.7%), but that is too few to judge. It gave no value for 1 more. Its mean signed error is -2.0%, and its largest is 0.22 eV. Its differences between related molecules are 17% off, and 5 of the 5 that are clearly not zero have the right sign. The other methods' mean errors are PBE0-D3(BJ) 11.1% on 14, r²SCAN-D4 15.0% on 14, B2GP-PLYP-D3(BJ) 5.4% on 14, CCSD(T) 1.2% on 14.", "On 16 measured thresholds of dissociative ionisation (of halomethanes, three hydrides and three carbonyls), ωB97M-V is off by a mean of 0.25 eV (2.1%), which passes the limit of 3% that was set beforehand, as do its trends. It had no case like this one, so this counts as unchecked.", "Vertical affinities and the other thresholds have no check of their own."], "check_of_the_search": "120 of these molecules, of up to 25 atoms, were drawn at random and calculated again from other starts, with twice the search. Of 63 main-group ones, 59 kept their ionisation energies and adiabatic affinity within 0.05 eV (about 0.5% of an ionisation energy), and in 1 a value changed by over 0.2 eV or only one search found the ion. Of 57 with a transition metal, 54 kept their ionisation energies and adiabatic affinity within 0.05 eV (about 0.5% of an ionisation energy), and in none a value changed by over 0.2 eV or only one search found the ion.", "check_in_a_second_code": "Psi4 1.11 repeated ωB97M-V's single points for 56 small molecules drawn at random, from its own first guess and with no search for the electronic state. Of 99 adiabatic ionisation energies and affinities, 88 agree within 0.02 eV (about 0.2% of an ionisation energy, or 1% of an affinity), and 9 differ by over 0.1 eV. In 8 of those Psi4's total energies are the higher, as they would be if it stopped in a higher state. The median difference is 0.3 meV. ", "doubts": ["Some of these results are doubtful; see the notes after them."], "ionisation": {"vertical_ionisation_energy": {"eV": {"ωB97M-V": 7.37, "PBE0-D3(BJ)": 7.66, "r²SCAN-D4": 7.9, "B2GP-PLYP-D3(BJ)": 8.51}, "agreement": "They agree on its sign, and span 1.14 eV (15% of ωB97M-V's).", "of_which_eV": {"spin–orbit": 0.0}}, "adiabatic_ionisation_energy": {"eV": {"ωB97M-V": 6.8, "PBE0-D3(BJ)": 7.29, "r²SCAN-D4": 7.65, "B2GP-PLYP-D3(BJ)": 8.28}, "agreement": "They agree on its sign, and span 1.48 eV (22% of ωB97M-V's).", "of_which_eV": {"zero-point": -0.05, "spin–orbit": 0.0}}, "the_ion's_relaxation_from_the_neutral's_structure_in_ωB97M-V_eV": -0.53, "the_orbital_that_is_emptied_in_ωB97M-V": {"percent_on": {"Cr 3d": 70, "O 2p": 17, "C 2p": 10}, "rms_radius_Å": 1.6, "without_that_electron_it_is_a": "doublet"}}, "attachment": {"vertical_electron_affinity": {"eV": {"ωB97M-V": 0.55, "PBE0-D3(BJ)": 0.91, "r²SCAN-D4": 1.04, "B2GP-PLYP-D3(BJ)": -0.16}, "agreement": "They disagree on its sign, and span 1.20 eV (218% of ωB97M-V's).", "of_which_eV": {"spin–orbit": 0.0}}, "adiabatic_electron_affinity": {"the_ion_is": "loosely held pieces", "eV": {"ωB97M-V": 1.45, "PBE0-D3(BJ)": 1.77, "r²SCAN-D4": 1.88, "B2GP-PLYP-D3(BJ)": 1.17}, "agreement": "They agree on its sign, and span 0.71 eV (49% of ωB97M-V's).", "of_which_eV": {"zero-point": 0.08, "spin–orbit": 0.0}}, "anion's_vertical_detachment_energy": {"the_ion_is": "loosely held pieces", "eV": {"ωB97M-V": 2.57, "PBE0-D3(BJ)": 2.82, "r²SCAN-D4": 2.9, "B2GP-PLYP-D3(BJ)": 2.32}, "agreement": "They agree on its sign, and span 0.58 eV (23% of ωB97M-V's).", "of_which_eV": {"spin–orbit": 0.0}}, "the_ion's_relaxation_from_the_neutral's_structure_in_ωB97M-V_eV": -0.82, "the_extra_electron's_orbital_in_the_relaxed_anion_in_ωB97M-V": {"percent_on": {"C 2p": 38, "Cr 3d": 29, "O 2p": 21, "beyond the free atoms' filled and partly filled shells": 5}, "rms_radius_Å": 2.0, "without_that_electron_it_is_a": "singlet"}, "notes": ["Cr(CO)5(OH2)⁻ has 1 stretched or broken Cr–O bond (3.39 Å). Without the long bond, its pieces are C5CrO5 (Hirshfeld charge -0.94) and OH2 (Hirshfeld charge -0.06).", "A spectrum is unlikely to show the adiabatic value, since that form is so unlike the neutral, and a barrier may lie between them."]}, "breaking": {"a_threshold_is": "The least energy that an electron has to bring, for two parts at rest in their lowest forms. An ion can appear later than that, since no barrier or rate of breaking is calculated, and attachment happens only at the molecule's resonances, which aren't calculated either. A negative threshold means that the step gives out energy. To break a bond into neutrals or an ion pair, an electron usually has to excite the molecule first, which can take several eV more than the energy given. Only the breaks that are listed were calculated, and another, such as one within a ligand or the loss of H2 or HX, may need less.", "breaks": [{"parts": [{"species": "Cr(CO)4(OH2)", "name": "aquatetracarbonylchromium", "spins": {"Cr(CO)4(OH2)": "singlet", "Cr(CO)4(OH2)⁺": "quartet", "Cr(CO)4(OH2)⁻": "doublet"}, "in_ωB97M-V_eV": {"adiabatic ionisation energy": 6.49, "adiabatic electron affinity": 0.99}}, {"species": "CO", "name": "carbon monoxide", "spins": {"CO": "singlet", "CO⁺": "doublet"}, "in_ωB97M-V_eV": {"adiabatic ionisation energy": 14.21}, "notes": ["No form of CO⁻ was found that holds its electron and lies less than 1 eV above CO, in ωB97X-D3(BJ) and without zero-point energy."]}], "thresholds": [{"bond dissociation energy at 0 K": "Cr(CO)5(OH2) → Cr(CO)4(OH2) + CO", "eV": {"ωB97M-V": 1.28, "PBE0-D3(BJ)": 1.5, "r²SCAN-D4": 1.59, "B2GP-PLYP-D3(BJ)": 1.48}, "agreement": "They agree on its sign, and span 0.31 eV (24% of ωB97M-V's).", "of_which_eV": {"zero-point": -0.08, "spin–orbit": 0.0}}, {"dissociative ionisation": "e⁻ + Cr(CO)5(OH2) → Cr(CO)4(OH2)⁺ + CO + 2 e⁻", "eV": {"ωB97M-V": 7.77, "PBE0-D3(BJ)": 8.44, "r²SCAN-D4": 9.17, "B2GP-PLYP-D3(BJ)": 9.91}, "agreement": "They agree on its sign, and span 2.14 eV (28% of ωB97M-V's).", "of_which_eV": {"zero-point": -0.18, "spin–orbit": 0.0}, "dissociation_energy_of_Cr(CO)5(OH2)⁺_into_these_in_ωB97M-V_eV": 0.97}, {"dissociative ionisation": "e⁻ + Cr(CO)5(OH2) → Cr(CO)4(OH2) + CO⁺ + 2 e⁻", "eV": {"ωB97M-V": 15.5, "PBE0-D3(BJ)": 15.48, "r²SCAN-D4": 15.42, "B2GP-PLYP-D3(BJ)": 15.51}, "agreement": "They agree on its sign, and span 0.09 eV (1% of ωB97M-V's).", "of_which_eV": {"zero-point": -0.07, "spin–orbit": 0.0}, "dissociation_energy_of_Cr(CO)5(OH2)⁺_into_these_in_ωB97M-V_eV": 8.7}, {"dissociative attachment": "e⁻ + Cr(CO)5(OH2) → Cr(CO)4(OH2)⁻ + CO", "eV": {"ωB97M-V": 0.29, "PBE0-D3(BJ)": 0.21, "r²SCAN-D4": 0.1, "B2GP-PLYP-D3(BJ)": 0.22}, "agreement": "They agree on its sign, and span 0.19 eV (66% of ωB97M-V's).", "of_which_eV": {"zero-point": -0.14, "spin–orbit": 0.0}, "dissociation_energy_of_Cr(CO)5(OH2)⁻_into_these_in_ωB97M-V_eV": 1.74}, {"ion pair": "e⁻ + Cr(CO)5(OH2) → Cr(CO)4(OH2)⁻ + CO⁺ + e⁻", "eV": {"ωB97M-V": 14.51, "PBE0-D3(BJ)": 14.19, "r²SCAN-D4": 13.94, "B2GP-PLYP-D3(BJ)": 14.25}, "agreement": "They agree on its sign, and span 0.57 eV (4% of ωB97M-V's).", "of_which_eV": {"zero-point": -0.13, "spin–orbit": 0.0}}]}, {"parts": [{"species": "Cr(CO)5", "name": "pentacarbonylchromium", "spins": {"Cr(CO)5": "singlet", "Cr(CO)5⁺": "doublet", "Cr(CO)5⁻": "doublet"}, "in_ωB97M-V_eV": {"adiabatic ionisation energy": 7.45, "adiabatic electron affinity": 1.89}}, {"species": "H2O", "name": "water", "spins": {"H2O": "singlet", "H2O⁺": "doublet"}, "in_ωB97M-V_eV": {"adiabatic ionisation energy": 12.48}, "notes": ["No form of H2O⁻ was found that holds its electron and lies less than 1 eV above H2O, in ωB97X-D3(BJ) and without zero-point energy."]}], "thresholds": [{"bond dissociation energy at 0 K": "Cr(CO)5(OH2) → Cr(CO)5 + H2O", "eV": {"ωB97M-V": 0.72, "PBE0-D3(BJ)": 0.73, "r²SCAN-D4": 0.83, "B2GP-PLYP-D3(BJ)": 0.87}, "agreement": "They agree on its sign, and span 0.15 eV (21% of ωB97M-V's).", "of_which_eV": {"zero-point": -0.09, "spin–orbit": 0.0}}, {"dissociative ionisation": "e⁻ + Cr(CO)5(OH2) → Cr(CO)5⁺ + H2O + 2 e⁻", "eV": {"ωB97M-V": 8.17, "PBE0-D3(BJ)": 8.71, "r²SCAN-D4": 9.2, "B2GP-PLYP-D3(BJ)": 9.74}, "agreement": "They agree on its sign, and span 1.57 eV (19% of ωB97M-V's).", "of_which_eV": {"zero-point": -0.15, "spin–orbit": 0.0}, "dissociation_energy_of_Cr(CO)5(OH2)⁺_into_these_in_ωB97M-V_eV": 1.37}, {"dissociative ionisation": "e⁻ + Cr(CO)5(OH2) → Cr(CO)5 + H2O⁺ + 2 e⁻", "eV": {"ωB97M-V": 13.2, "PBE0-D3(BJ)": 13.14, "r²SCAN-D4": 13.18, "B2GP-PLYP-D3(BJ)": 13.35}, "agreement": "They agree on its sign, and span 0.21 eV (2% of ωB97M-V's).", "of_which_eV": {"zero-point": -0.17, "spin–orbit": 0.0}, "dissociation_energy_of_Cr(CO)5(OH2)⁺_into_these_in_ωB97M-V_eV": 6.4}, {"dissociative attachment": "e⁻ + Cr(CO)5(OH2) → Cr(CO)5⁻ + H2O", "eV": {"ωB97M-V": -1.17, "PBE0-D3(BJ)": -1.48, "r²SCAN-D4": -1.59, "B2GP-PLYP-D3(BJ)": -0.92}, "agreement": "They agree on its sign, and span 0.67 eV (57% of ωB97M-V's).", "of_which_eV": {"zero-point": -0.12, "spin–orbit": 0.0}, "dissociation_energy_of_Cr(CO)5(OH2)⁻_into_these_in_ωB97M-V_eV": 0.29}, {"ion pair": "e⁻ + Cr(CO)5(OH2) → Cr(CO)5⁻ + H2O⁺ + e⁻", "eV": {"ωB97M-V": 11.31, "PBE0-D3(BJ)": 10.92, "r²SCAN-D4": 10.76, "B2GP-PLYP-D3(BJ)": 11.56}, "agreement": "They agree on its sign, and span 0.80 eV (7% of ωB97M-V's).", "of_which_eV": {"zero-point": -0.19, "spin–orbit": 0.0}}]}], "notes": ["In ωB97M-V the lowest dissociative ionisation here is e⁻ + Cr(CO)5(OH2) → Cr(CO)4(OH2)⁺ + CO + 2 e⁻, at 7.77 eV. Another is lower in B2GP-PLYP-D3(BJ).", "In ωB97M-V the lowest dissociative attachment here is e⁻ + Cr(CO)5(OH2) → Cr(CO)5⁻ + H2O, at -1.17 eV. It's the lowest in the other methods too."]}, "structures": [{"species": "Cr(CO)5(OH2)", "spin": "singlet", "in_ωB97X-D3(BJ)": {"parts": [{"part": "Cr", "count": 1, "Hirshfeld_charge_e": 0.2}, {"part": "CO", "count": 2, "distances_Å": {"Cr–C": 1.918}, "Hirshfeld_charge_e": -0.05}, {"part": "CO", "count": 2, "distances_Å": {"Cr–C": 1.903}, "Hirshfeld_charge_e": -0.08}, {"part": "CO", "count": 1, "distances_Å": {"Cr–C": 1.848}, "Hirshfeld_charge_e": -0.13}, {"part": "OH2", "count": 1, "distances_Å": {"Cr–O": 2.241}, "Hirshfeld_charge_e": 0.19}], "angles_degrees": {"C–Cr–C": [89, 90, 179], "C–Cr–O": [88, 89, 92, 178]}, "zero_point_energy_eV": 1.834, "atoms_Å": "Cr 0.000 0.000 0.000; C -0.363 1.840 0.405; O -0.582 2.944 0.594; C -1.879 -0.366 0.026; O -3.003 -0.572 -0.015; C 0.360 -1.820 -0.422; O 0.577 -2.902 -0.729; C -0.117 0.377 -1.805; O -0.190 0.612 -2.929; C 1.865 0.375 -0.075; O 2.982 0.605 -0.179; O 0.080 -0.401 2.204; H -0.144 -1.314 2.419; H 0.959 -0.257 2.576"}}, {"species": "Cr(CO)5(OH2)⁺", "spin": "doublet", "⟨S²⟩_in_ωB97M-V": 0.76, "spins_relaxed": ["doublet", "quartet"], "starts_relaxed": {"by the learned potential": 40, "by DFT": 4}, "in_ωB97X-D3(BJ)": {"parts": [{"part": "Cr", "count": 1, "Hirshfeld_charge_e": 0.3, "Hirshfeld_spin": 0.89}, {"part": "CO", "count": 2, "distances_Å": {"Cr–C": 1.991}, "Hirshfeld_charge_e": 0.09, "Hirshfeld_spin": 0.01}, {"part": "CO", "count": 2, "distances_Å": {"Cr–C": 1.98}, "Hirshfeld_charge_e": 0.08, "Hirshfeld_spin": 0.0}, {"part": "CO", "count": 1, "distances_Å": {"Cr–C": 1.978}, "Hirshfeld_charge_e": 0.1, "Hirshfeld_spin": 0.05}, {"part": "OH2", "count": 1, "distances_Å": {"Cr–O": 2.115}, "Hirshfeld_charge_e": 0.26, "Hirshfeld_spin": 0.03}], "angles_degrees": {"C–Cr–C": [86, 90, 94, 180], "C–Cr–O": [90, 180]}, "zero_point_energy_eV": 1.787, "atoms_Å": "Cr 0.000 0.000 0.000; C -0.433 0.204 -1.933; O -0.692 0.307 -3.026; C 0.220 1.944 0.305; O 0.335 3.052 0.493; C 0.429 -0.203 1.933; O 0.657 -0.305 3.034; C -0.216 -1.944 -0.306; O -0.361 -3.049 -0.488; C -1.922 0.143 0.444; O -3.019 0.225 0.698; O 2.055 -0.155 -0.475; H 2.444 -0.717 -1.159; H 2.779 0.319 -0.045"}}, {"species": "Cr(CO)5(OH2)⁻", "spin": "doublet", "⟨S²⟩_in_ωB97M-V": 0.76, "spins_relaxed": ["doublet", "quartet"], "starts_relaxed": {"by the learned potential": 20, "by DFT": 3}, "in_ωB97X-D3(BJ)": {"parts": [{"part": "Cr", "count": 1, "Hirshfeld_charge_e": 0.13, "Hirshfeld_spin": 0.29}, {"part": "CO", "count": 4, "distances_Å": {"Cr–C": 1.88}, "Hirshfeld_charge_e": -0.2, "Hirshfeld_spin": 0.15}, {"part": "CO", "count": 1, "distances_Å": {"Cr–C": 1.815}, "Hirshfeld_charge_e": -0.25, "Hirshfeld_spin": -0.01}, {"part": "OH2", "count": 1, "distances_Å": {"Cr–O": 3.386}, "Hirshfeld_charge_e": -0.06, "Hirshfeld_spin": 0.1}], "angles_degrees": {"C–Cr–C": [90, 95, 170], "C–Cr–O": [85, 180]}, "zero_point_energy_eV": 1.756, "atoms_Å": "Cr 0.000 0.000 0.000; C -0.355 1.749 0.590; O -0.577 2.835 0.926; C -1.816 -0.426 0.215; O -2.944 -0.681 0.309; C 0.382 -1.823 -0.256; O 0.614 -2.941 -0.443; C -0.141 0.388 -1.768; O -0.229 0.638 -2.901; C 1.841 0.359 0.092; O 2.977 0.589 0.113; O 0.274 -0.738 3.293; H -0.504 -0.754 2.714; H 0.953 -0.450 2.663"}}], "notes_on_the_results": {"doubts": ["ωB97M-V lies 0.67 eV outside the other functionals' range for e⁻ + Cr(CO)5(OH2) → Cr(CO)4(OH2)⁺ + CO + 2 e⁻ (and over 0.3 eV for the adiabatic ionisation energy and 1 more threshold), so the main value is unsure. In smaller compounds of transition metals where it did so, CCSD(T) usually lay towards the others.", "The double hybrid lies 0.74 eV outside the other functionals' range for e⁻ + Cr(CO)5(OH2) → Cr(CO)4(OH2)⁺ + CO + 2 e⁻ (and over 0.6 eV for the vertical ionisation energy, the adiabatic ionisation energy and the vertical electron affinity). Either side may be wrong, as where one determinant describes a species badly.", "In the reference determinant of B2GP-PLYP-D3(BJ), Cr(CO)5(OH2)⁻ is a mixture of spins (⟨S²⟩ is 1.07, against 0.75 for a pure doublet), which makes B2GP-PLYP-D3(BJ) less sure.", "The methods disagree on the spin of Cr(CO)4(OH2)⁺: the doublet is lower in r²SCAN-D4 and B2GP-PLYP-D3(BJ), by up to 0.29 eV. The relaxed Cr(CO)4(OH2)⁺ is taken as the quartet in every method.", "In the reference determinant of B2GP-PLYP-D3(BJ), Cr(CO)4(OH2)⁺ is a mixture of spins (⟨S²⟩ is 4.08, against 3.75 for a pure quartet), which makes B2GP-PLYP-D3(BJ) less sure.", "The methods disagree on the spin of Cr(CO)5⁺: the quartet is lower in ωB97M-V, by up to 0.03 eV. The relaxed Cr(CO)5⁺ is taken as the doublet in every method.", "In the reference determinant of B2GP-PLYP-D3(BJ), Cr(CO)5⁻ is a mixture of spins (⟨S²⟩ is 1.06, against 0.75 for a pure doublet), which makes B2GP-PLYP-D3(BJ) less sure.", "In the reference determinant of B2GP-PLYP-D3(BJ), Cr(CO)5(OH2)⁻ at the neutral's structure is a mixture of spins (⟨S²⟩ is 1.27, against 0.75 for a pure doublet), which makes B2GP-PLYP-D3(BJ) less sure."]}, "run_times": ["ωB97X-D3(BJ) relaxations of a neutral species, with its vibrations, and its single points in four functionals and with spin–orbit coupling, and its ions at that structure, its Hartree–Fock orbitals and its dipole in small fields, in PySCF (14 atoms): 1,553 s on 16 vCPUs (AMD EPYC).", "search over the ions' shapes, conformers and spins, with the learned potential OrbMol-v2, 4 runs (3 to 14 atoms): 15 to 172 s each on 4 vCPUs (AMD EPYC).", "ωB97X-D3(BJ) relaxations of a cation, with its vibrations, and its single points in four functionals and with spin–orbit coupling, in PySCF (14 atoms): 1,953 s on 16 vCPUs (AMD EPYC).", "ωB97X-D3(BJ) relaxations of an anion, with its vibrations, and its single points in four functionals and with spin–orbit coupling, in PySCF (14 atoms): 2,454 s on 16 vCPUs (Intel Xeon).", "ωB97X-D3(BJ) relaxations of a neutral species, with its vibrations, and its single points in four functionals and with spin–orbit coupling, and its ions at that structure, its Hartree–Fock orbitals and its dipole in small fields, in PySCF, 2 runs (11 to 12 atoms): 2,384 to 2,470 s each on 8 vCPUs (AMD EPYC).", "ωB97X-D3(BJ) relaxations of a cation, with its vibrations, and its single points in four functionals and with spin–orbit coupling, in PySCF, 2 runs (11 to 12 atoms): 3,656 to 3,759 s each on 8 vCPUs (AMD EPYC, Intel Xeon).", "ωB97X-D3(BJ) relaxations of an anion, with its vibrations, and its single points in four functionals and with spin–orbit coupling, in PySCF, 2 runs (11 to 12 atoms): 4,021 to 4,161 s each on 8 vCPUs (AMD EPYC).", "ωB97X-D3(BJ) relaxations of a neutral species, with its vibrations, and its single points in four functionals and with spin–orbit coupling, and its ions at that structure, its Hartree–Fock orbitals and its dipole in small fields, in PySCF, 2 runs (2 to 3 atoms): 21 to 22 s each on 4 vCPUs (AMD EPYC).", "ωB97X-D3(BJ) relaxations of a cation, with its vibrations, and its single points in four functionals and with spin–orbit coupling, in PySCF, 2 runs (2 to 3 atoms): 21 to 26 s each on 4 vCPUs (AMD EPYC).", "ωB97X-D3(BJ) relaxations of an anion, in PySCF, 2 runs (2 to 3 atoms): 13 to 14 s each on 4 vCPUs (AMD EPYC)."]}